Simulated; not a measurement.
{"formula": "TlNdP2S7", "space_group": "P2_1/c", "property": "surface energy and band edges", "of": {"face": "(1 0 0)", "termination": "Tl, with 2 S at 0.18 Å beneath it as cut"}, "method": {"name": "r²SCAN+rVV10 on a slab, with HSE06 for the band edges that are marked so", "program": "our DFT code", "known_error": "In our tests on ten faces, ionisation energies were on average 0.4 eV off in HSE06 and 0.8 in r²SCAN, and up to 1.1 and 1.7 too low (MgO), and seven faces' affinities 0.3 and 0.4 eV off on average, and up to 0.9 and 1.2; the surface energy is untested."}, "notes": ["The cut breaks 10.8 Tl–S (3.25 to 3.32 Å) bonds per nm², for the two new faces together.", "The band edges leave out the 4f levels of Nd, which may really lie in the gap and set the ionisation energy or the affinity.", "The slab is bare and stoichiometric. A learned potential (PET-OMat) chose its cut and starting positions, from which r²SCAN+rVV10 relaxed it, with its middle held. A reconstruction may have been missed.", "The remaining notes are on the crystal's structure and ground state.", "Nd is calculated as trivalent, with its 4f electrons held in the core, so their moment and levels are left out. Its PAW file is pslibrary's, regenerated with an added f projector that was set by agreement with VASP.", "The gap in r²SCAN+rVV10 is usually too narrow, but the 4f levels that are left out, above all Pr's and Tb's, can really lie inside a wide gap, and make the real one narrower still.", "The ground state's values with spin–orbit coupling are our DFT code's without it, plus the changes that VASP finds in r²SCAN, since our DFT code can't add it with our PAW files that hold 4f electrons in the core."], "structure": {"cell": {"a": 9.633, "b": 12.268, "c": 9.019, "beta": 90.37}, "sites": [["Tl", "4e", 0.1056, 0.1898, 0.1262], ["Nd", "4e", 0.3551, 0.643, 0.6075], ["P", "4e", 0.2213, 0.5991, 0.9768], ["P", "4e", 0.3124, 0.0384, 0.8003], ["S", "4e", 0.1228, 0.7048, 0.1115], ["S", "4e", 0.1249, 0.5544, 0.789], ["S", "4e", 0.1597, 0.523, 0.4278], ["S", "4e", 0.2476, 0.0569, 0.5764], ["S", "4e", 0.3503, 0.1959, 0.8547], ["S", "4e", 0.4093, 0.6652, 0.9285], ["S", "4e", 0.4819, 0.5596, 0.3181]], "relaxed_in": "r²SCAN+rVV10", "starting_structure": "a calculated one from the Materials Project", "slab": {"atoms": 132, "thickness_A": 28.9, "surface_cell": {"a": 9.02, "b": 12.27, "gamma": 90.0}}}, "values": {"surface_energy_J_per_m2": 0.23, "ionisation_energy_eV": 6.09, "electron_affinity_eV": 3.38, "ionisation_energy_hse06_eV": 6.42, "electron_affinity_hse06_eV": 3.07, "gap_at_face_eV": 2.71, "tensile_surface_stress_averaged_over_directions_N_per_m": 0.1, "outer_atoms_move_out_from_slab_middle_A": {"Tl": -0.41}}, "ground_state": {"method": "r²SCAN+rVV10", "program": "our DFT code", "energy_above_hull_meV_per_atom": 0, "magnetic_order_without_4f_moments": "none"}, "notes_on_the_results": {"notes": ["The values leave out spin–orbit coupling, which takes the crystal's gap from 2.71 to 2.68 eV, and can move both band edges."]}, "run_times": {"this_property": ["The learned potential PET-OMat, first guess at the structure, which DFT may not use (44 atoms): 19 s on 4 vCPUs (AMD EPYC).", "The learned potential PET-OMat, screening and relaxations of candidate slabs, 4 runs: from 2.9 min (at most 128 atoms, 1 face) to 12 min (at most 200 atoms, 6 faces) on 16 vCPUs, summing to 24 min.", "Our DFT code, r²SCAN+rVV10 relaxation in a fixed cell, 6 runs (4 k-points, cell with vacuum): from 27 s (44 atoms, 7 steps) to 2.9 min (132 atoms, 8 steps) on 16 vCPUs (AMD EPYC), summing to 6.6 min.", "Our DFT code, r²SCAN+rVV10 single point, 12 runs: from 12 s (44 atoms, 18 k-points) to 72 s (132 atoms, 6 k-points, cell with vacuum) on 16 vCPUs, summing to 7.0 min.", "Our DFT code, r²SCAN+rVV10 single point with band energies, 5 runs: from 9 s (44 atoms, 12 k-points, bands at 1 k-point) to 2.8 min (132 atoms, 6 k-points, bands at 14 k-points, cell with vacuum) on 16 vCPUs (AMD EPYC), summing to 7.7 min.", "Our DFT code, HSE06 single point with band energies (44 atoms, 6 k-points, bands at 1 k-point): 3.6 min on 32 vCPUs (Intel Xeon).", "Our DFT code, HSE06 single point, 2 runs (88 atoms, 2 k-points, cell with vacuum): 33 to 70 min each on 32 vCPUs.", "Our DFT code, HSE06 single point (44 atoms, 4 k-points, cell with vacuum): 11 min on 16 vCPUs (AMD EPYC).", "Together these used 72 vCPU-hours.", "These runs were for 3 cuts of its faces together."]}}